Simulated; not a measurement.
{"formula": "SbP4O12", "space_group": "P2_1", "property": "Bader charges", "method": {"name": "r²SCAN, with Bader's analysis of the density", "program": "our DFT code", "known_error": "In our tests on over 100 crystals, our DFT code's and VASP's mean charges of an element differed by 0.01 e in the median, and by about 0.3 e at most, in perchlorates, where our DFT code's match a calculation with all the electrons."}, "notes": ["Sites are numbered by element in the order of the structure's list, and are given only where an element's atoms differ by 0.05 e or more.", "A Bader charge is not an oxidation state: in a salt it's usually smaller, and in an alloy it also counts how the atoms share the space.", "Our own script averages the atoms' charges, and gives any maximum of the density on a bond between two like atoms of a non-metal or metalloid to those atoms.", "The values leave out spin–orbit coupling.", "The remaining notes are on the crystal's structure and ground state.", "r²SCAN can choose the wrong magnetic order, or give one to a crystal that really has none."], "caution": "The crystal's structure or ground state is in some doubt; see the notes after the results.", "structure": {"cell": {"a": 5.343, "b": 13.606, "c": 7.105, "beta": 101.19}, "sites": [["Sb", "2a", 0.0142, 0.008, 0.0989], ["P", "2a", 0.2793, 0.5778, 0.3265], ["P", "2a", 0.4075, 0.9147, 0.492], ["P", "2a", 0.4781, 0.3603, 0.8824], ["P", "2a", 0.4822, 0.1454, 0.9807], ["O", "2a", 0.1133, 0.5064, 0.1873], ["O", "2a", 0.1432, 0.9482, 0.3892], ["O", "2a", 0.1656, 0.6663, 0.387], ["O", "2a", 0.2152, 0.3827, 0.9171], ["O", "2a", 0.2227, 0.1404, 1.0307], ["O", "2a", 0.3067, 0.5983, 0.8754], ["O", "2a", 0.3161, 0.931, 1.027], ["O", "2a", 0.435, 0.8626, 0.673], ["O", "2a", 0.4375, 0.7564, 0.0348], ["O", "2a", 0.4156, 0.5119, 0.5005], ["O", "2a", 0.4706, 0.351, 0.6619], ["O", "2a", 0.5241, 0.6019, 0.225]], "relaxed_in": "r²SCAN", "starting_structure": "a calculated one from the Materials Project"}, "values": {"mean_charges_e": {"Sb": 2.63, "P": 3.87, "O": -1.51}, "charges_of_unlike_sites_e": {"P1": 3.84, "P2": 3.84, "P3": 3.92, "P4": 3.89, "O1": -1.46, "O2": -1.43, "O3": -1.49, "O4": -1.47, "O5": -1.46, "O6": -1.47, "O7": -1.48, "O8": -1.47, "O9": -1.59, "O10": -1.59, "O11": -1.59, "O12": -1.59}, "mean_basin_volumes_Å3": {"Sb": 13.3, "P": 2.9, "O": 16.8}}, "ground_state": {"method": "r²SCAN", "program": "our DFT code", "energy_above_hull_meV_per_atom": 73, "magnetic_order": "ferromagnetic", "kind_of_order_is_decided_in_this_method": false}, "notes_on_the_results": {"notes": ["The basins leave out 11% of the cell, where the density is under 0.001 electrons per bohr³.", "The remaining notes are on the crystal's structure and ground state.", "The crystal's relaxation moved far from the starting structure.", "Another structure of this formula, one from the Materials Project in space group C2/c, lies 31 meV per atom below the crystal.", "The magnetic order is undecided, since a rougher run with opposed spins, which are slight within the atomic spheres, ended near or below parallel spins and wasn't followed up.", "Where a spin is spread over several atoms, as here, the gap in r²SCAN was typically about half of HSE06's in our tests.", "By the formula's charges, its Sb has a partly filled s shell, so in the real crystal those ions may split into two valences, and have no moments. In our tests the lowest forms of BaBiO₃, SrBiO₃ and BiO₂ had two Bi sites and no moments."]}, "run_times": {"this_property": ["Our DFT code, r²SCAN single point with Bader charges (34 atoms, 80 k-points, spin-polarised): 2.6 min on 16 vCPUs (Intel Xeon)."]}}